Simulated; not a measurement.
{"formula": "TiFeRuSn", "space_group": "F-43m", "property": "electronic permittivity and Born charges", "method": {"name": "HSE06 perturbation theory, with the ions held, on the structure from r²SCAN, in its magnetic order and averaged over that order's domains", "program": "dft", "known_error": "In our tests of HSE06 on 15 magnetic insulators, beside four in which it gave no value or didn't finish, the electronic permittivity was typically 6% from the measured one, and no crystal's mean error was much over 10%, except in two compounds of Eu, whose values were 20 and 51% too high."}, "notes": ["The indices and the reflectance, at normal incidence, hold well below the gap and above the vibrations, and the polarisability is by Clausius and Mossotti's relation.", "The structure's stability wasn't tested in HSE06.", "The values leave out spin–orbit coupling.", "The remaining notes are on the crystal's structure and ground state.", "r²SCAN puts the magnetic metals Cr, Fe and Co too low in energy beside many of their compounds, so one that has been made can seem unstable, most of all where that element is among its competing phases.", "r²SCAN can choose the wrong magnetic order, or give one to a crystal that really has none."], "caution": "Some of these results are doubtful; see the notes after them.", "structure": {"cell": {"a": 6.158}, "sites": [["Ti", "4a", 0, 0, 0], ["Fe", "4c", 0.25, 0.25, 0.25], ["Ru", "4d", 0.75, 0.75, 0.75], ["Sn", "4b", 0.5, 0.5, 0.5]], "relaxed_in": "r²SCAN", "starting_structure": "a calculated one from the Open Quantum Materials Database"}, "values": {"electronic_permittivity": 45.2, "refractive_index": 6.73, "principal_refractive_indices": [6.726, 6.726, 6.726], "birefringence": 0.0, "reflectance_below_the_gap": 0.549, "electronic_polarisability_Å3_per_formula_unit": 13.1, "electronic_permittivity_tensor": [[45.2, 0, 0], [0, 45.2, 0], [0, 0, 45.2]], "born_charges_e": [{"site": "Ti", "mean": 5.84}, {"site": "Fe", "mean": -4.81}, {"site": "Ru", "mean": -5.06}, {"site": "Sn", "mean": 4.02}]}, "ground_state": {"method": "r²SCAN", "program": "dft", "energy_above_hull_meV_per_atom": 83, "magnetic_order": "antiferromagnetic"}, "notes_on_the_results": {"notes": ["Those differ slightly, which adds to the error of any difference between the runs, and can by itself fail a check.", "The field's first k-mesh was too coarse, so HSE06's response is from a finer one.", "Where the gap without exact exchange is narrow or closed, as it is here, HSE06's electronic permittivity can be far off.", "The remaining notes are on the crystal's structure and ground state.", "Calculated moments can open a gap as narrow as this crystal's in one that is really a metal, as r²SCAN's do in TaSe₂, though a real gap may also be wider."]}, "run_times": {"this_property": ["HSE06 single point (8 atoms, 64 k-points, spin-polarised): 29 s on 16 vCPUs (Intel Xeon).", "HSE06 DFPT permittivity and Born charges with their ground state (8 atoms, 64 k-points, spin-polarised): 34 min on 16 vCPUs (Intel Xeon).", "PBEsol+U single point, 11 runs (8 atoms, spin-polarised): from 8 s to 41 s (both of those: 108 k-points) on 4 vCPUs, summing to 3.4 min.", "PBEsol+U search for the lowest filling of the orbitals, 2 runs (8 atoms, 25 k-points, spin-polarised, light settings): 7 to 37 s each on 4 vCPUs (Intel Xeon).", "PBEsol+U single point with band energies (8 atoms, 864 k-points, bands at 213 k-points, spin-polarised): 27 s on 16 vCPUs (AMD EPYC).", "HSE06 DFPT permittivity and Born charges with their ground state (8 atoms, 256 k-points, further k-points of its own for the field's response, spin-polarised): 27 min on 32 vCPUs (Intel Xeon).", "Together these used 24 vCPU-hours."]}}